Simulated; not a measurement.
{"material": "amorphous SiO₂/largely crystalline HfO₂ with an oxide layer of U, at 3.6×10¹⁴ cations/cm²", "family": "thinner and thicker dipole layers between amorphous silica and largely crystalline hafnia", "design": {"dopant": "U", "codopant": null, "share": 50, "cations": 4}, "added_cations_1e14_per_cm2": {"U": 3.63}, "method": "Learned potentials made this structure. NEP89 quenched the two films, and PET-MAD relaxed them, and then, with every mass set to 25 u, melted the middle of the stack at 5000 K, held it at 3200 K for 4.5 ps, cooled it to 1400 K in 9 ps and then to 100 K, and relaxed it. r²SCAN at 500 eV (PAW, Γ point, dipole correction) then relaxed it for up to 12 steps, towards 0.12 eV/Å. Atoms tagged 0 stayed where the potentials put them, and those tagged 2 moved as one body. The undoped stacks' and crystalline oxides' values were calculated beforehand in the DFT code, with the same PAW files. A threshold shift is the vacuum step of a blank, which is the same stack with a layer of HfO₂, less this stack's. The blank's layer has as many cations as this one. What HSE06 adds to the blank is taken from a blank with eight. No cell was tested for whether bonds still join the silica to the hafnia.", "check_against_measurements": "At this dose the method failed its check. With La, Al and Y, mean shifts from the blank were 0.165 V off, where predicting no shift gives 0.166, though the three came out in the measured order. From the stack with no layer, which wasn't the check's zero, they were 0.05 V off. The measured values were interpolated or scaled from other doses, and the other elements and quantities are unchecked at this one. No measured shift was compared for U.", "limits": "There is no silicon channel, gate metal or fixed charge, and the layer was put at the interface by hand. The potentials have no explicit long-range electrostatics. PET-MAD's energies favour large dipoles more than r²SCAN's do, so it probably exaggerates differences between layers. The slab's free faces can set its gap. The melt's height is fixed by an assumed volume for each oxide, which the added thickness mostly repeats.", "note": "This is one small glass. Its step scatters from glass to glass by 0.6 to 1.2 V, depending on the layer, so only the mean of many is a prediction. A state's shares are as the DFT code divides it among the atoms, and another division would give other shares.", "zero_of_the_shifts": "The blank only adds HfO₂ to HfO₂, which should shift nothing, yet its vacuum step lies 0.21 ± 0.05 V from that of the stack with no layer, for an unknown cause. So the zero of these shifts is unsure by about that much, and those from the blank were mostly more negative than the measured ones.", "threshold_shift_of_all_cells_V": {"mean": -0.295, "standard_error": 0.068, "cells": 122, "mean_from_the_stack_with_no_layer": -0.094}, "r2SCAN": {"vacuum_step_hafnia_less_silica_eV": -0.442, "slab_gap_eV": 1.092, "highest_filled_state_shares": {"Si": 0.0, "O": 0.95, "Hf": 0.05, "U": 0.0}, "lowest_empty_state_shares": {"Si": 0.0, "O": 0.1, "Hf": 0.0, "U": 0.89}, "threshold_shift_V": -0.914, "largest_force_left_eV_per_angstrom": 0.081, "dopants": {"U": {"effective_coordination_number": 4.46, "oxygen_bond_angstrom": 2.029, "share_of_its_oxygens_on_Si": 0.26, "share_of_its_oxygens_on_Hf": 0.63}}, "Si_O_Si_bridges": 43, "oxygens_on_one_Si": 10, "O_O_bonds": 0}, "structure_from_the_learned_potentials": {"cell_angstrom": [10.5, 10.5, 29.0], "elements": "Si Si O O O O Si Si O Si Si Si O O Si O O O O O Si Si Si O Si Si O O Si Si O Si O O O O O Si Si O O O O O O O O O O O Si O Si O O O Si O O O Si O O O O O O O O Si Si O O O O O O O O Hf Hf O Hf Hf O O Hf O O Hf Hf O O O Hf O O O O O O O Hf O O Hf Hf Hf Hf O O Hf Hf O O O Hf Hf O O O O O O Hf O O Hf Hf O O O O Hf O O Hf O O O Hf O Hf O O U O O U O O U O O O O O O O U", "tags": "0101000101110111110101010110000011101111000110111011010110100001100110101222221122222221122112121212111111122221122122211121221212122111112211111111111111111111", "positions_angstrom": [[0.085, 1.847, 6.531], [1.022, 8.054, 9.502], [5.733, 1.923, 9.194], [1.631, 2.641, 11.528], [9.48, 2.924, 5.9], [9.494, 8.159, 6.471], [8.336, 3.964, 6.527], [1.447, 9.198, 12.472], [6.788, 7.422, 6.242], [3.139, 3.189, 11.715], [6.881, 1.945, 10.309], [3.626, 0.714, 13.185], [6.843, 3.628, 5.952], [10.467, 4.364, 12.638], [5.326, 7.316, 11.378], [3.076, 4.373, 12.86], [6.031, 5.881, 11.344], [1.52, 3.622, 15.027], [8.656, 5.58, 6.423], [8.797, 8.071, 11.051], [0.212, 9.227, 6.822], [0.082, 3.03, 11.696], [4.4, 2.756, 8.799], [0.852, 5.142, 17.49], [8.275, 7.118, 6.903], [8.898, 6.94, 9.889], [1.348, 8.626, 10.965], [4.267, 8.167, 5.46], [3.259, 9.254, 6.21], [3.869, 7.798, 8.578], [1.657, 8.867, 6.099], [5.261, 3.991, 6.214], [7.373, 1.094, 14.687], [8.373, 5.534, 10.432], [2.136, 8.339, 13.648], [4.216, 2.88, 5.588], [4.456, 7.23, 12.771], [6.366, 10.035, 12.299], [7.3, 4.886, 11.437], [3.724, 3.393, 10.175], [1.594, 2.156, 5.982], [10.28, 0.24, 6.335], [2.362, 7.375, 9.006], [4.63, 7.712, 9.991], [9.573, 7.415, 16.494], [8.092, 7.309, 8.524], [8.311, 1.611, 9.632], [4.065, 2.014, 12.351], [6.876, 3.411, 10.984], [3.715, 9.208, 7.781], [9.277, 4.461, 13.728], [6.261, 8.604, 11.584], [5.203, 6.975, 6.139], [9.181, 3.107, 14.639], [8.313, 3.641, 8.108], [7.899, 9.852, 12.88], [8.909, 8.558, 12.589], [0.012, 2.103, 8.133], [10.459, 6.838, 9.529], [4.516, 6.73, 7.579], [3.172, 1.799, 6.259], [5.078, 5.465, 5.514], [3.427, 1.845, 7.87], [9.655, 1.874, 12.35], [10.031, 3.464, 10.236], [3.462, 0.288, 5.703], [4.916, 3.97, 7.826], [4.972, 10.19, 13.185], [6.48, 0.818, 11.377], [9.313, 2.744, 9.001], [2.809, 4.465, 14.526], [0.502, 9.185, 8.441], [6.143, 8.645, 15.142], [4.342, 4.27, 21.727], [1.865, 2.515, 23.485], [4.674, 6.02, 23.539], [9.924, 2.513, 23.54], [1.865, 6.017, 23.486], [0.942, 9.174, 16.57], [10.428, 3.758, 16.243], [3.231, 9.517, 22.012], [7.114, 9.518, 23.484], [5.819, 7.766, 23.114], [0.568, 4.262, 23.114], [4.342, 0.768, 21.728], [1.814, 7.768, 21.526], [0.567, 7.764, 23.113], [5.545, 5.388, 19.671], [5.451, 0.979, 16.75], [0.57, 0.763, 23.115], [8.482, 9.516, 22.012], [0.186, 0.193, 18.796], [5.3, 7.814, 18.816], [9.594, 0.764, 21.727], [4.443, 2.682, 16.867], [7.064, 7.763, 21.526], [0.063, 1.744, 16.559], [1.865, 9.515, 23.485], [8.981, 9.864, 15.619], [7.116, 6.019, 23.486], [4.108, 3.783, 15.244], [2.833, 9.645, 19.8], [7.377, 4.319, 19.102], [5.908, 3.667, 17.784], [3.099, 2.577, 19.925], [2.037, 7.858, 19.435], [1.995, 4.194, 19.311], [3.23, 6.019, 22.012], [5.817, 0.766, 23.114], [4.673, 9.516, 23.539], [7.112, 2.515, 23.484], [1.172, 6.92, 16.539], [9.55, 9.246, 17.794], [9.925, 6.014, 23.537], [1.814, 4.266, 21.529], [7.114, 6.076, 17.685], [8.481, 2.513, 22.013], [8.481, 6.014, 22.012], [4.671, 2.52, 23.54], [8.527, 9.114, 19.701], [10.33, 9.334, 12.825], [0.654, 2.704, 19.197], [9.592, 4.262, 21.728], [8.22, 2.634, 19.896], [3.231, 2.518, 22.012], [7.064, 0.766, 21.528], [2.73, 7.24, 17.661], [5.816, 4.268, 23.115], [9.387, 1.868, 18.49], [7.061, 4.268, 21.529], [8.302, 5.983, 19.898], [1.814, 0.768, 21.527], [9.592, 7.765, 21.725], [7.24, 7.641, 19.33], [8.594, 7.468, 13.688], [2.834, 6.016, 19.887], [6.886, 10.28, 16.286], [3.357, 4.2, 17.875], [4.343, 7.768, 21.725], [9.924, 9.514, 23.539], [1.963, 0.968, 19.388], [8.208, 0.51, 17.692], [1.762, 0.401, 16.008], [3.457, 9.167, 15.871], [4.698, 6.566, 16.224], [4.786, 5.98, 18.03], [2.752, 1.35, 17.51], [7.918, 4.76, 12.918], [7.857, 6.904, 15.692], [9.659, 5.399, 15.018], [2.442, 6.036, 15.041], [4.104, 8.027, 14.586], [8.87, 3.674, 17.644], [0.66, 0.692, 14.294], [7.542, 8.57, 17.406], [6.652, 5.873, 14.882], [3.228, 0.986, 14.706], [2.428, 10.491, 12.343], [0.291, 7.76, 18.652], [9.26, 0.894, 14.274]]}, "structure_after_r2SCAN": {"cell_angstrom": [10.5, 10.5, 29.0], "elements": "Si Si O O O O Si Si O Si Si Si O O Si O O O O O Si Si Si O Si Si O O Si Si O Si O O O O O Si Si O O O O O O O O O O O Si O Si O O O Si O O O Si O O O O O O O O Si Si O O O O O O O O Hf Hf O Hf Hf O O Hf O O Hf Hf O O O Hf O O O O O O O Hf O O Hf Hf Hf Hf O O Hf Hf O O O Hf Hf O O O O O O Hf O O Hf Hf O O O O Hf O O Hf O O O Hf O Hf O O U O O U O O U O O O O O O O U", "tags": "0101000101110111110101010110000011101111000110111011010110100001100110101222221122222221122112121212111111122221122122211121221212122111112211111111111111111111", "positions_angstrom": [[0.085, 1.847, 6.531], [1.032, 8.064, 9.51], [5.733, 1.923, 9.194], [1.634, 2.816, 11.529], [9.48, 2.924, 5.9], [9.494, 8.159, 6.471], [8.336, 3.964, 6.527], [1.484, 9.348, 12.415], [6.788, 7.422, 6.242], [3.16, 3.322, 11.668], [6.886, 1.978, 10.295], [3.637, 0.821, 13.07], [6.843, 3.628, 5.952], [10.397, 4.527, 12.562], [5.303, 7.363, 11.38], [3.14, 4.538, 12.773], [5.955, 5.903, 11.333], [1.56, 3.803, 14.909], [8.656, 5.58, 6.423], [8.838, 8.223, 10.95], [0.212, 9.227, 6.822], [0.083, 3.195, 11.638], [4.4, 2.756, 8.799], [0.924, 5.285, 17.389], [8.275, 7.118, 6.903], [8.91, 6.999, 9.887], [1.394, 8.631, 10.971], [4.267, 8.167, 5.46], [3.259, 9.254, 6.21], [3.869, 7.798, 8.578], [1.657, 8.867, 6.099], [5.261, 3.991, 6.214], [7.399, 1.222, 14.564], [8.352, 5.64, 10.499], [2.213, 8.643, 13.679], [4.216, 2.88, 5.588], [4.404, 7.326, 12.75], [6.376, 10.075, 12.272], [7.246, 4.936, 11.419], [3.723, 3.462, 10.125], [1.594, 2.156, 5.982], [10.28, 0.24, 6.335], [2.362, 7.375, 9.006], [4.64, 7.785, 9.987], [9.658, 7.594, 16.378], [8.092, 7.309, 8.524], [8.327, 1.619, 9.651], [4.091, 2.146, 12.293], [6.877, 3.464, 10.915], [3.715, 9.208, 7.781], [9.223, 4.581, 13.673], [6.291, 8.612, 11.616], [5.203, 6.975, 6.139], [9.219, 3.21, 14.564], [8.313, 3.641, 8.108], [7.934, 9.952, 12.803], [8.957, 8.677, 12.495], [0.012, 2.103, 8.133], [10.472, 6.844, 9.55], [4.516, 6.73, 7.579], [3.172, 1.799, 6.259], [5.078, 5.465, 5.514], [3.427, 1.845, 7.87], [9.662, 2.003, 12.253], [10.037, 3.564, 10.167], [3.462, 0.288, 5.703], [4.916, 3.97, 7.826], [4.95, 10.259, 13.104], [6.467, 0.86, 11.357], [9.313, 2.744, 9.001], [2.862, 4.635, 14.428], [0.502, 9.185, 8.441], [6.267, 8.825, 14.978], [4.472, 4.425, 21.567], [1.996, 2.67, 23.324], [4.805, 6.175, 23.378], [10.055, 2.668, 23.379], [1.996, 6.172, 23.325], [1.061, 9.315, 16.421], [10.476, 3.922, 16.143], [3.362, 9.672, 21.851], [7.245, 9.673, 23.323], [5.95, 7.921, 22.953], [0.698, 4.417, 22.954], [4.472, 0.923, 21.568], [1.945, 7.922, 21.366], [0.698, 7.918, 22.953], [5.763, 5.697, 19.596], [5.535, 1.173, 16.656], [0.701, 0.918, 22.954], [8.613, 9.671, 21.851], [0.306, 0.323, 18.619], [5.344, 7.97, 18.592], [9.725, 0.919, 21.566], [4.493, 2.844, 16.778], [7.195, 7.918, 21.366], [0.137, 1.9, 16.442], [1.996, 9.67, 23.324], [9.063, 10.031, 15.503], [7.246, 6.174, 23.326], [4.152, 3.951, 15.164], [2.966, 9.807, 19.631], [7.48, 4.467, 18.99], [5.94, 3.877, 17.714], [3.201, 2.746, 19.751], [2.177, 8.025, 19.279], [2.045, 4.349, 19.197], [3.361, 6.174, 21.852], [5.948, 0.921, 22.954], [4.804, 9.671, 23.378], [7.243, 2.67, 23.323], [1.213, 7.087, 16.441], [9.642, 9.372, 17.66], [10.056, 6.169, 23.376], [1.945, 4.421, 21.368], [7.183, 6.222, 17.536], [8.612, 2.668, 21.852], [8.612, 6.169, 21.851], [4.802, 2.674, 23.38], [8.641, 9.204, 19.526], [10.364, 9.477, 12.746], [0.739, 2.836, 19.09], [9.722, 4.417, 21.568], [8.309, 2.771, 19.755], [3.362, 2.673, 21.851], [7.195, 0.92, 21.367], [2.846, 7.387, 17.488], [5.947, 4.422, 22.955], [9.481, 1.992, 18.372], [7.192, 4.423, 21.368], [8.448, 6.137, 19.723], [1.945, 0.923, 21.366], [9.723, 7.92, 21.564], [7.313, 7.754, 19.21], [8.658, 7.559, 13.568], [2.982, 6.171, 19.717], [6.948, 10.462, 16.18], [3.444, 4.42, 17.765], [4.474, 7.923, 21.565], [10.055, 9.669, 23.378], [2.072, 1.119, 19.252], [8.285, 0.645, 17.575], [1.783, 0.582, 15.892], [3.672, 9.356, 15.856], [4.843, 6.768, 16.042], [4.832, 6.131, 17.942], [2.83, 1.538, 17.362], [7.831, 4.763, 12.904], [7.858, 7.11, 15.601], [9.618, 5.517, 14.96], [2.503, 6.211, 14.923], [4.162, 8.157, 14.576], [8.939, 3.801, 17.533], [0.701, 0.849, 14.166], [7.6, 8.708, 17.26], [6.762, 5.978, 14.774], [3.246, 1.096, 14.591], [2.444, 10.643, 12.18], [0.441, 7.896, 18.495], [9.297, 1.031, 14.137]]}, "run_times": ["melt and quench of 2 cells with the learned potential PET-MAD, 64 runs (160 atoms): 1,976 to 4,891 s each on 4 vCPUs (AMD EPYC, Intel Xeon).", "r²SCAN relaxation, 128 runs (160 atoms): 357 to 4,882 s each on 16 vCPUs (AMD EPYC, Intel Xeon).", "HSE06 single point, 4 runs (160 atoms): 571 to 777 s each on 16 vCPUs (AMD EPYC)."]}